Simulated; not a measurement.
{"formula": "Mg6Ni2In", "space_group": "Immm", "property": "Bader charges", "method": {"name": "r²SCAN, with Bader's analysis of the density", "program": "our DFT code", "known_error": "In our tests on over 100 crystals, our DFT code's and VASP's mean charges of an element differed by 0.01 e in the median, and by about 0.3 e at most, in perchlorates, where our DFT code's match a calculation with all the electrons."}, "notes": ["Sites are numbered by element in the order of the structure's list, and are given only where an element's atoms differ by 0.05 e or more.", "A Bader charge is not an oxidation state: in a salt it's usually smaller, and in an alloy it also counts how the atoms share the space.", "Our own script averages the atoms' charges, and gives any maximum of the density on a bond between two like atoms of a non-metal or metalloid to those atoms.", "Electrons between the atoms, as in an electride, count as an atom's unless the density has a maximum there."], "structure": {"cell": {"a": 8.22, "b": 8.811, "c": 9.441}, "sites": [["Mg", "8l", 0, 0.1882, 0.1674], ["Mg", "8m", 0.2898, 0, 0.2496], ["Mg", "8n", 0.3131, 0.2882, 0], ["Ni", "4e", 0.1685, 0, 0], ["Ni", "4i", 0, 0, 0.3787], ["In", "2b", 0, 0.5, 0.5], ["In", "2d", 0.5, 0, 0.5]], "relaxed_in": "r²SCAN", "starting_structure": "a calculated one from the Alexandria database"}, "values": {"mean_charges_e": {"Mg": 1.4, "Ni": -2.95, "In": -2.52}, "charges_of_unlike_sites_e": {"Ni1": -2.86, "Ni2": -3.03, "In1": -1.68, "In2": -3.36}, "mean_basin_volumes_Å3": {"Mg": 8.2, "Ni": 37.1, "In": 47.2}}, "ground_state": {"method": "r²SCAN", "program": "our DFT code", "energy_above_hull_meV_per_atom": 20, "magnetic_order": "none"}, "run_times": {"this_property": ["Our DFT code, r²SCAN single point with Bader charges (18 atoms, 256 k-points): 26 s on 16 vCPUs (AMD EPYC)."]}}